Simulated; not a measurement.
{"formula": "KCoF4", "space_group": "Cmcm", "property": "magnetic ground state among collinear orders", "method": {"name": "r²SCAN+U (U = 2.3 eV on Co)", "program": "dft", "known_error": "On oxides and halides with a U in our tests, it told rightly whether a magnet has a net moment or is an antiferromagnet in 158 of 184, missed measured ordered moments by 0.3 μB on average, and gave an order to 10 of 11 that really have none. Its competing phases and elements may have used any of our builds. Put on one zero, their energies agreed within 0.13 meV per atom in nine of ten, but about one magnetic run in fifty ended in another state."}, "notes": ["The moments are spins alone, and a site's is that within a sphere whose radius is about 0.4 of its atom's shortest bond.", "A label such as F3 counts that element's sites, in the structure's order.", "In our tests on five chlorides and bromides, the gap in r²SCAN with a U was up to 1.5 eV too narrow. We have tested no fluoride, whose gap may be several eV too narrow."], "caution": "Some of these results are doubtful; see the notes after them.", "structure": {"cell": {"a": 3.953, "b": 11.684, "c": 7.676}, "sites": [["K", "4c", 0, 0.2762, 0.25], ["Co", "4a", 0, 0, 0], ["F", "4b", 0, 0.5, 0], ["F", "4c", 0, 0.0378, 0.25], ["F", "8f", 0, 0.153, 0.5484]], "relaxed_in": "r²SCAN+U (U = 2.3 eV on Co)", "starting_structure": "a calculated one, made by putting other elements into a structure from the Materials Project or the Crystallography Open Database and relaxing it with the learned potential PET-OMat"}, "values": {"magnetic_order": "antiferromagnetic", "kind_of_order_is_decided_in_this_method": true, "net_moment_μB_per_formula_unit": 0.0, "site_moments_μB": {"Co": [3.08, -3.08], "F3": [0.16, -0.16]}, "list_of_orders": [{"order": "the ground state's order (spins opposed in all of the Co–Co pairs at 3.84 Å, all at 3.97 Å and half at 6.16 Å)", "energy_meV_per_magnetic_atom": -112}, {"order": "spins opposed in half of the Co–Co pairs at 3.84 Å, all at 3.97 Å and half at 6.16 Å", "energy_meV_per_magnetic_atom": -88}, {"order": "spins opposed in none of the Co–Co pairs at 3.84 Å, all at 3.97 Å and half at 6.16 Å", "energy_meV_per_magnetic_atom": -64}, {"order": "spins opposed in all of the Co–Co pairs at 3.84 Å, none at 3.97 Å and all at 6.16 Å", "energy_meV_per_magnetic_atom": -50}, {"order": "parallel spins", "energy_meV_per_magnetic_atom": 0}]}, "ground_state": {"method": "r²SCAN+U", "program": "dft", "energy_above_hull_meV_per_atom": 9}, "notes_on_the_results": {"notes": ["By their coarse meshes of k-points, the list's energies can be several meV off.", "The crystal lies 9 meV per atom above another structure of this formula, one built by analogy with a form of KMnF₄, in space group Pbcm.", "Spins are opposed in all of the Co–Co pairs at 3.84 Å and in all at 3.95 Å. The spins form alternating (112) layers, 2.7 Å apart. The pairs that F bridges at over 140° are Co–F–Co at 3.84 Å (154°) and 3.95 Å (180°), all opposed.", "This is the lowest state found from ten collinear starts. The list's distances and energies, per Co, are from rougher runs with fewer k-points, on the structure relaxed from parallel spins. With the two compared states relaxed and with the full k-points, this state lies 114 meV per Co below parallel spins. The list leaves out further states, from −50 up.", "The electrons with a U may settle in several states, and this is the lowest that a search found in this cell."]}}